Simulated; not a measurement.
{"formula": "Ra2AcOsO6", "space_group": "Fm-3m", "property": "relaxed structure and formation energy", "method": {"name": "r²SCAN", "program": "dft", "known_error": "On oxides and halides in our tests, it missed measured formation enthalpies by 0.07 eV per atom and volumes by 1% on average."}, "notes": ["A learned potential took the relaxation's first steps, and DFT finished it. No distortion of lower symmetry was looked for, except any that an order of spins or orbitals brings, so the crystal may be unstable against one.", "The values with spin–orbit coupling rest on a further run, with no atom moved and the spins started along c. All the others leave it out.", "The hull is built from a list of measured and predicted phases of these elements, in the same method. Most of those were relaxed by a learned potential and then loosely by DFT, which in a few left the potential's cell as it was.", "In our tests the cohesive energies of 22 transition metals missed by 0.4 eV per atom on average, and a compound carries its elements' errors in proportion.", "The formation energy is relative to bcc Ra, fcc Ac, hcp Os and O₂ molecules.", "Our list of phases has no other structure of this formula, so none was compared.", "Nearly all the compounds of Ra from which the hull is built are copies of like elements' compounds, so a missing competing phase is likelier than usual.", "Radium and actinium have no stable isotopes, so this crystal is radioactive.", "Its gap is called direct or indirect in the zone of the magnetic cell, which is twice as large as the crystal's primitive cell and folds its bands.", "The magnetic orders were compared without spin–orbit coupling, which is strong on Os, and can change which is lowest.", "r²SCAN can choose the wrong magnetic order, or give one to a crystal that really has none."], "caution": "Some of these results are doubtful; see the notes after them.", "values": {"formation_energy_eV_per_atom": -2.571, "energy_above_hull_meV_per_atom": 0, "cohesive_energy_eV_per_atom": 5.73, "band_gap_eV": 0.97, "gap_is_direct": false, "least_direct_gap_eV": 1.16, "density_g_per_cm3": 9.43, "volume_Å3_per_atom": 16.99, "magnetic_order": "antiferromagnetic", "kind_of_order_is_decided_in_this_method": true, "net_moment_μB_per_formula_unit": 0.0, "formation_energy_with_spin_orbit_eV_per_atom": -2.57, "band_gap_with_spin_orbit_eV": 0.98, "dimensions_of_bonding": 3, "is_polar": false, "nearest_neighbours_Å": {"Os–O": 1.97, "Ac–O": 2.43, "Ra–O": 3.12}, "neighbours": {"Ra": "12 O at 3.12 Å [RaO₁₂ cuboctahedron]", "Ac": "6 O at 2.43 Å [AcO₆ octahedron]", "Os": "6 O at 1.97 Å [OsO₆ octahedron]", "O": "1 Os at 1.97 Å, 1 Ac at 2.43 Å and 4 Ra at 3.12 Å"}, "shortest_distances_of_other_pairs_Å": {"Ra–Ac": 3.81, "Ra–Os": 3.81}, "lowest_mixture_of_other_formulas": [{"formula": "Ra11Os4O24", "space_group": "I4_1/a", "share_of_atoms": 0.709, "formation_energy_eV_per_atom": -2.256, "structure_is_by_analogy": true}, {"formula": "Ac2O3", "space_group": "P-3m1", "share_of_atoms": 0.216, "formation_energy_eV_per_atom": -3.6, "structure_is_from": "the Materials Project"}, {"formula": "Ac2OsO5", "space_group": "I4/m", "share_of_atoms": 0.054, "formation_energy_eV_per_atom": -2.828, "structure_is_by_analogy": true}, {"formula": "Os", "share_of_atoms": 0.021}], "energy_above_that_mixture_meV_per_atom": -40}, "structure": {"cell": {"a": 8.792}, "sites": [["Ra", "8c", 0.25, 0.25, 0.25], ["Ac", "4a", 0, 0, 0], ["Os", "4b", 0.5, 0.5, 0.5], ["O", "24e", 0.2761, 0, 0]], "relaxed_in": "r²SCAN", "before_relaxation": {"source": "a guess, made by putting other elements into another crystal's structure, with its cell estimated from like compounds, by learned potentials and a fit to DFT's volumes", "space_group": "Fm-3m", "cell": {"a": 8.735}, "sites": [["Ra", "8c", 0.25, 0.25, 0.25], ["Ac", "4a", 0, 0, 0], ["Os", "4b", 0.5, 0.5, 0.5], ["O", "24e", 0.2726, 0, 0]]}}, "notes_on_the_results": {"notes": ["Through its 12 O, Ra shares faces with 6 Ra, 4 Ac and 4 Os, and corners with 12 Ra. Through its 6 O, Ac shares faces with 8 Ra, and corners with 6 Os. Through its 6 O, Os shares faces with 8 Ra, and corners with 6 Ac.", "The relaxed crystal is itself among the listed phases, one built by analogy with a form of Ba₂SmOsO₆.", "Without a U, the gap in r²SCAN of a compound with moments on an open d shell can be several times too narrow."]}, "run_times": {"relaxation_and_ground_state": ["The learned potential PET-MAD, first guess at the structure, which DFT may not use (10 atoms): 11 s on 4 vCPUs (AMD EPYC).", "r²SCAN single point, 8 runs: from 6 s (10 atoms, 5×5×5 k-mesh, light settings) to 83 s (20 atoms, 64 k-points, spin-polarised, light settings) on 4 vCPUs (Intel Xeon), summing to 4.3 min.", "r²SCAN single point (20 atoms, 108 k-points, spin-polarised): 20 s on 16 vCPUs (Intel Xeon).", "r²SCAN relaxation (10 atoms, 5×5×5 k-mesh, spin-polarised, 5 steps): 80 s on 4 vCPUs (Intel Xeon).", "r²SCAN relaxation (20 atoms, 64 k-points, spin-polarised, 4 steps): 23 s on 16 vCPUs (AMD EPYC).", "r²SCAN single point with band energies, 3 runs (20 atoms, spin-polarised): from 18 s (36 k-points, bands at 12 k-points) to 35 s (108 k-points, bands at 62 k-points) on 16 vCPUs, summing to 78 s.", "r²SCAN+SOC single point with band energies (20 atoms, 36 k-points, bands at 12 k-points): 87 s on 16 vCPUs (AMD EPYC).", "Together these used 79 vCPU-minutes."]}}